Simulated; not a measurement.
{"formula": "LaCu3Si", "space_group": "I4mm", "property": "plasma frequency and Fermi velocity", "method": {"name": "r²SCAN", "program": "The DFT code and BoltzTraP2 26.3.1", "known_error": "In our tests on 28 metals, its plasma frequencies missed the measured ones by 13% in the median and were mostly too high, most of all in the magnets Fe and FeSn, at 1.7 and 2.6 times the measured."}, "notes": ["BoltzTraP2 interpolated the bands from 407 irreducible k-points. The sums over the Fermi surface are at 300 K, without spin–orbit coupling. The plasma frequency is Drude's, unscreened. All electrons are taken to have one mean free path λ, which isn't calculated. Correlations that make electrons heavier are left out."], "structure": {"cell": {"a": 4.246, "c": 9.482}, "sites": [["La", "2a", 0, 0, 0], ["Cu", "2a", 0, 0, 0.382], ["Cu", "4b", 0, 0.5, 0.2435], ["Si", "2a", 0, 0, 0.6308]], "relaxed_in": "r²SCAN", "starting_structure": "a calculated one from the Alexandria database"}, "values": {"plasma_frequency_eV": 4.53, "rms_fermi_velocity_1e5_m_per_s": 4.65, "resistivity_times_mean_free_path_1e-16_ohm_m2": 13.1, "lowest_plasma_frequency_eV": 4.39, "highest_plasma_frequency_eV": 4.82, "resistivity_times_mean_free_path_along_best_axis_1e-16_ohm_m2": 12.9, "resistivity_times_mean_free_path_along_worst_axis_1e-16_ohm_m2": 13.5}, "ground_state": {"method": "r²SCAN", "program": "dft", "energy_above_hull_meV_per_atom": 55, "magnetic_order": "none"}, "notes_on_the_results": {"notes": ["The plasma frequency is 4.39 eV in the ab plane and 4.82 along c, with a root mean square of 4.53. On their own k-mesh, these sums have 0.62 states per eV and atom at the Fermi level.", "The resistivity times λ is 12.9 × 10⁻¹⁶ Ω m² in the ab plane and 13.5 along c, with a harmonic mean of 13.1.", "The remaining notes are on the crystal's structure and ground state.", "The crystal's relaxation began in space group Fmm2 with 5 atoms in the primitive cell, and ended within 0.03 Å of the higher symmetry of space group I4mm."]}, "run_times": {"this_property": ["r²SCAN single point with band energies, 3 runs (5 atoms, 600 k-points): from 20 s (bands at 152 k-points) to 29 s (bands at 320 k-points) on 4 vCPUs (AMD EPYC), summing to 75 s.", "BoltzTraP2, band interpolation and Boltzmann transport, 2 runs (5 atoms, 4 bands): 6 s (152 irreducible k-points) and 6 s (407 irreducible k-points) on 4 vCPUs (AMD EPYC).", "Together these used 5.8 vCPU-minutes."]}}